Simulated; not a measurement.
{"formula": "LiTaO3", "space_group": "Cmcm", "property": "electronic permittivity and Born charges", "method": {"name": "HSE06 perturbation theory, with the ions held, on the structure from r²SCAN", "program": "dft", "known_error": "In our tests of HSE06 on 19 crystals without moments, the electronic permittivity was typically 2% from the measured one, and at worst 35% too low."}, "notes": ["The indices and the reflectance, at normal incidence, hold well below the gap and above the vibrations, and the polarisability is by Clausius and Mossotti's relation. A single permittivity is a mean over directions, and the single index and the reflectance follow from the mean electronic permittivity. The principal indices are listed lowest first, and the birefringence is their spread.", "Tensors have x along a and y in the plane of a and b, and a Born tensor is that of the atom at its site's listed position, with a row for each direction of the field. An element's sites are numbered in the structure's order.", "The values leave out spin–orbit coupling.", "The remaining notes are on the crystal's structure and ground state.", "In a wide-gap oxide of Ti, V, Nb, Ta, Mo or W, the gap in r²SCAN is typically 0 to 15% below the measured edge of absorption, by our tests."], "caution": "Some of these results are doubtful; see the notes after them.", "structure": {"cell": {"a": 7.47, "b": 7.589, "c": 7.639}, "sites": [["Li", "4c", 0, 0.0142, 0.25], ["Li", "4c", 0, 0.4582, 0.25], ["Ta", "8d", 0.25, 0.25, 0], ["O", "8e", 0.3195, 0, 0], ["O", "8f", 0, 0.1841, 0.5613], ["O", "8g", 0.1832, 0.2344, 0.25]], "relaxed_in": "r²SCAN", "starting_structure": "a guess, made by putting other elements into another crystal's structure, and relaxing or resizing it with learned potentials"}, "values": {"electronic_permittivity": 4.54, "refractive_index": 2.13, "principal_refractive_indices": [2.111, 2.14, 2.144], "birefringence": 0.033, "reflectance_below_the_gap": 0.131, "electronic_polarisability_Å3_per_formula_unit": 7.0, "electronic_permittivity_tensor": [[4.6, 0, 0], [0, 4.58, 0], [0, 0, 4.45]], "born_charges_e": [{"site": "Li1", "mean": 1.16, "tensor": [[1.0, 0, 0], [0, 1.32, 0], [0, 0, 1.15]]}, {"site": "Li2", "mean": 1.17, "tensor": [[1.3, 0, 0], [0, 1.02, 0], [0, 0, 1.18]]}, {"site": "Ta", "mean": 7.73, "tensor": [[7.69, 1.03, 0.85], [-1.23, 7.9, 0.04], [-1.12, -0.29, 7.59]]}, {"site": "O1", "mean": -3.01, "tensor": [[-1.64, 0, 0], [0, -5.88, 0.01], [0, 0.12, -1.52]]}, {"site": "O2", "mean": -2.93, "tensor": [[-5.56, 0, 0], [0, -1.64, 0.14], [0, 0.16, -1.59]]}, {"site": "O3", "mean": -2.95, "tensor": [[-1.64, -0.2, 0], [0.14, -1.56, 0], [0, 0, -5.65]]}]}, "measured": ["Measured on LiTaO3 (R3c): electronic permittivity 4.53 (single crystal, along c, 300 K, infrared reflectivity fit).", "Measured on LiTaO3 (R3c): electronic permittivity 4.497 (single crystal, in the basal plane, 300 K, polarized infrared reflectivity).", "Measured on LiTaO3 (R3c): electronic permittivity 4.5 (single crystal, in the basal plane, 300 K, infrared reflectivity fit).", "Measured on LiTaO3 (R3c): refractive index 2.18 (single crystal, at 633 nm, listed as n0).", "Measured on LiTaO3 (R3c): refractive index 2.18 (at 633 nm, zero field).", "Measured on LiTaO3 (R3c): refractive index 2.176 (single crystal, n0).", "Measured on LiTaO3 (R3c): size of the birefringence 0.002 (stoichiometric, negative sign).", "Measured on LiTaO3 (R3c): size of the birefringence 0.002 (at 632.8 nm)."], "ground_state": {"method": "r²SCAN", "program": "dft", "energy_above_hull_meV_per_atom": 51, "magnetic_order": "none"}, "notes_on_the_results": {"notes": ["Those differ slightly, which adds to the error of any difference between the runs, and can by itself fail a check.", "The field's k-mesh was a little too coarse. So HSE06's response is corrected by two thirds of the change that r²SCAN shows from that mesh to a converged one, since HSE06's electronic permittivity changed by about that share in our tests. Uncorrected, the mean electronic permittivity is 4.47.", "The structure's stability wasn't tested in HSE06. In r²SCAN a vibration at Γ is imaginary, at 148i cm⁻¹.", "The remaining notes are on the crystal's structure and ground state.", "The crystal lies 51 meV per atom above another structure of this formula, a measured one (COD 2101846) in space group R3c."]}, "run_times": {"this_property": ["HSE06 single point (20 atoms, 16 k-points): 16 s on 16 vCPUs (Intel Xeon).", "HSE06 DFPT permittivity and Born charges with their ground state (20 atoms, 16 k-points): 6.9 min on 16 vCPUs (Intel Xeon).", "r²SCAN DFPT permittivity and Born charges with their ground state (20 atoms, 16 k-points): 2.2 min on 4 vCPUs (Intel Xeon).", "r²SCAN DFPT permittivity and Born charges with their ground state (20 atoms, 36 k-points, further k-points of its own for the field's response): 18 s on 16 vCPUs (Intel Xeon).", "Together these used 2.1 vCPU-hours."]}}